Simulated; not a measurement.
{"formula": "Sc3Ni4B4C3", "space_group": "I4/mmm", "property": "plasma frequency and Fermi velocity", "method": {"name": "r²SCAN", "program": "The DFT code and BoltzTraP2 26.3.1", "known_error": "In our tests on 28 metals, its plasma frequencies missed the measured ones by 13% in the median and were mostly too high, most of all in the magnets Fe and FeSn, at 1.7 and 2.6 times the measured."}, "notes": ["BoltzTraP2 interpolated the bands from 370 irreducible k-points. The sums over the Fermi surface are at 300 K, without spin–orbit coupling. The plasma frequency is Drude's, unscreened. All electrons are taken to have one mean free path λ, which isn't calculated. Correlations that make electrons heavier are left out."], "structure": {"cell": {"a": 3.364, "c": 25.582}, "sites": [["Sc", "2a", 0, 0, 0], ["Sc", "4e", 0, 0, 0.2946], ["Ni", "8g", 0, 0.5, 0.1028], ["B", "4e", 0, 0, 0.1498], ["B", "4e", 0, 0, 0.442], ["C", "2b", 0, 0, 0.5], ["C", "4e", 0, 0, 0.2076]], "relaxed_in": "r²SCAN", "starting_structure": "a calculated one, made by putting other elements into a structure from the Materials Project or the Crystallography Open Database and relaxing it with the learned potential PET-OMat"}, "values": {"plasma_frequency_eV": 2.81, "rms_fermi_velocity_1e5_m_per_s": 3.98, "resistivity_times_mean_free_path_1e-16_ohm_m2": 25.6, "lowest_plasma_frequency_eV": 2.44, "highest_plasma_frequency_eV": 2.98, "resistivity_times_mean_free_path_along_best_axis_1e-16_ohm_m2": 22.7, "resistivity_times_mean_free_path_along_worst_axis_1e-16_ohm_m2": 34.6}, "ground_state": {"method": "r²SCAN", "program": "dft", "energy_above_hull_meV_per_atom": 0, "magnetic_order": "none"}, "notes_on_the_results": {"notes": ["The plasma frequency is 2.98 eV in the ab plane and 2.44 along c, with a root mean square of 2.81. On their own k-mesh, these sums have 0.20 states per eV and atom at the Fermi level.", "The resistivity times λ is 22.7 × 10⁻¹⁶ Ω m² in the ab plane and 34.6 along c, with a harmonic mean of 25.6."]}, "run_times": {"this_property": ["r²SCAN single point with band energies (14 atoms, 288 k-points, bands at 65 k-points): 16 s on 4 vCPUs (AMD EPYC).", "r²SCAN single point with band energies, 4 runs (14 atoms, 288 k-points): from 10 s (bands at 157 k-points) to 18 s (bands at 320 k-points) on 16 vCPUs (AMD EPYC), summing to 58 s.", "BoltzTraP2, band interpolation and Boltzmann transport, 3 runs (14 atoms, 7 bands): from 5 s (65 irreducible k-points) to 6 s (370 irreducible k-points) on 4 vCPUs (AMD EPYC), summing to 16 s.", "Together these used 18 vCPU-minutes."]}}